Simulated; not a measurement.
{"material": "amorphous SiO₂/largely crystalline HfO₂ with an oxide layer of 75% Ta and 25% Be", "family": "dipole layers between amorphous silica and largely crystalline hafnia", "design": {"dopant": "Ta", "codopant": "Be", "share": 25}, "added_cations_1e14_per_cm2": {"Be": 1.81, "Ta": 5.44}, "method": "Learned potentials made this structure. NEP89 quenched the two films, and PET-MAD relaxed them, and then, with every mass set to 25 u, melted the middle of the stack at 5000 K, held it at 3200 K for 4.5 ps, cooled it to 1400 K in 9 ps and then to 100 K, and relaxed it. r²SCAN at 500 eV (PAW, Γ point, dipole correction) then relaxed it for up to 12 steps, towards 0.12 eV/Å. Atoms tagged 0 stayed where the potentials put them, and those tagged 2 moved as one body. The undoped stacks' and crystalline oxides' values were calculated beforehand in the DFT code, with the same PAW files. A threshold shift is the vacuum step of a blank, which is the same stack with a layer of HfO₂, less this stack's.", "check_against_measurements": "This method missed its check: for six elements, differences between mean shifts were 0.32 V off, where 0.25 was allowed and predicting no change gives 0.44. That supports a large change's direction, and not its size. The other quantities are unchecked. No measured shift was compared for Be.", "limits": "There is no silicon channel, gate metal or fixed charge, and the layer was put at the interface by hand. The potentials have no explicit long-range electrostatics. PET-MAD's energies favour large dipoles more than r²SCAN's do, so it probably exaggerates differences between layers. The slab's free faces can set its gap. The melt's height is fixed by an assumed volume for each oxide, which the added thickness mostly repeats.", "note": "This is one small glass. Its step scatters from glass to glass by 0.6 to 1.2 V, depending on the layer, so only the mean of many is a prediction. A state's shares are as the DFT code divides it among the atoms, and another division would give other shares.", "zero_of_the_shifts": "The blank only adds HfO₂ to HfO₂, which should shift nothing, yet its vacuum step lies 0.26 ± 0.05 V from that of the stack with no layer, for an unknown cause. So the zero of these shifts is unsure by about that much, and those from the blank were mostly more negative than the measured ones. This layer's mean shift is negative from the blank and positive from the stack with no layer, so the calculation doesn't show which way it moves a threshold.", "threshold_shift_of_all_cells_V": {"mean": -0.051, "standard_error": 0.069, "cells": 128, "mean_from_the_stack_with_no_layer": 0.214}, "r2SCAN": {"vacuum_step_hafnia_less_silica_eV": -2.575, "slab_gap_eV": 2.722, "highest_filled_state_shares": {"Si": 0.04, "O": 0.96, "Hf": 0.0, "Ta": 0.0, "Be": 0.0}, "lowest_empty_state_shares": {"Si": 0.01, "O": 0.35, "Hf": 0.09, "Ta": 0.55, "Be": 0.0}, "threshold_shift_V": 1.157, "largest_force_left_eV_per_angstrom": 0.347, "dopants": {"Be": {"effective_coordination_number": 3.07, "oxygen_bond_angstrom": 1.549, "share_of_its_oxygens_on_Si": 0.43, "share_of_its_oxygens_on_Hf": 0.43}, "Ta": {"effective_coordination_number": 4.62, "oxygen_bond_angstrom": 1.918, "share_of_its_oxygens_on_Si": 0.38, "share_of_its_oxygens_on_Hf": 0.42}}, "Si_O_Si_bridges": 43, "oxygens_on_one_Si": 11, "O_O_bonds": 0}, "structure_from_the_learned_potentials": {"cell_angstrom": [10.5, 10.5, 29.0], "elements": "Si O O Si Si Si Si O O Si Si O Si O O O O O O Si O O Si O O O O Si O Si O Si O O O O O O Si O O O Si O Si O Si Si O Si O Si Si O O Si O O O O O O O Si O Si O O O O O O O O O Hf Hf Hf O O O Hf O Hf O Hf O Hf Hf Hf O O O Hf O O Hf Hf O O Hf Hf O O O Hf O O Hf O O Hf O O O O O Hf Hf O O Hf O O Hf O O Hf Hf O O O O O O O O O O O Hf O O O Ta Ta O O Ta O Be O O Ta Be O Ta O O O O O O O O O O Ta O", "tags": "0001100000110101011101100110010111110111010011111000110111100100101010101212122222122221221121121121212111221112112121221122122221112112112111221111111111111111111111111", "positions_angstrom": [[0.76, 0.581, 5.824], [4.452, 4.374, 7.99], [8.65, 3.185, 6.713], [7.042, 3.196, 14.626], [8.502, 5.251, 9.901], [4.683, 7.5, 6.524], [5.706, 1.906, 5.917], [0.191, 9.733, 6.531], [2.17, 0.05, 5.172], [8.631, 1.666, 6.124], [3.785, 6.979, 12.088], [3.81, 7.504, 10.565], [9.533, 9.768, 7.674], [8.109, 7.933, 12.41], [4.379, 6.017, 5.911], [3.523, 9.783, 15.149], [1.183, 1.844, 6.75], [1.512, 10.25, 11.154], [7.462, 3.194, 13.056], [7.795, 9.49, 12.191], [5.341, 3.475, 5.652], [5.904, 10.149, 9.136], [4.127, 4.204, 12.057], [3.704, 10.429, 7.427], [3.813, 7.754, 7.88], [1.468, 2.176, 12.217], [9.348, 5.897, 11.136], [9.352, 4.511, 7.317], [2.787, 3.875, 6.014], [7.802, 0.277, 14.826], [4.206, 8.718, 5.533], [6.846, 3.088, 11.543], [10.261, 9.978, 9.107], [4.751, 5.701, 12.292], [7.02, 1.704, 10.736], [6.145, 9.965, 11.998], [7.197, 1.58, 5.374], [4.419, 8.143, 13.049], [3.161, 4.406, 9.053], [7.448, 4.232, 10.591], [8.646, 0.603, 7.367], [3.376, 4.224, 10.629], [1.56, 3.396, 6.961], [2.054, 3.38, 8.506], [2.958, 7.379, 9.176], [7.741, 4.505, 15.307], [9.536, 7.231, 12.016], [1.94, 0.695, 12.368], [1.709, 8.367, 9.29], [7.62, 7.162, 7.672], [9.89, 1.242, 5.131], [4.726, 0.668, 8.457], [6.627, 0.176, 10.458], [5.445, 3.151, 15.093], [8.622, 8.436, 7.669], [0.708, 9.253, 10.179], [7.604, 6.494, 9.217], [4.078, 1.334, 9.728], [0.791, 4.35, 13.667], [9.582, 4.357, 8.913], [0.354, 4.46, 6.682], [10.375, 8.304, 11.185], [4.675, 0.869, 5.197], [4.265, 4.461, 6.366], [8.069, 9.902, 10.65], [3.661, 10.243, 5.802], [2.458, 5.874, 8.943], [8.454, 5.859, 7.088], [8.684, 10.07, 15.908], [5.608, 1.663, 7.534], [5.295, 3.15, 11.884], [6.298, 7.531, 6.785], [2.191, 3.132, 17.997], [6.53, 1.586, 23.867], [10.076, 8.569, 20.16], [5.092, 1.585, 22.341], [6.183, 1.58, 18.674], [10.347, 5.08, 22.337], [6.204, 10.334, 22.054], [8.974, 5.079, 23.805], [3.678, 6.84, 21.861], [10.342, 1.584, 22.338], [7.513, 5.118, 20.011], [5.089, 8.586, 22.346], [3.676, 10.338, 21.858], [7.677, 10.333, 23.439], [8.936, 3.325, 21.853], [3.483, 6.864, 19.783], [7.68, 6.833, 23.439], [7.68, 3.33, 23.437], [10.065, 1.624, 20.094], [2.321, 5.179, 19.47], [3.718, 8.59, 23.819], [1.078, 4.969, 17.755], [7.272, 3.28, 18.228], [8.93, 6.835, 21.854], [3.393, 10.389, 19.743], [8.633, 10.235, 19.746], [1.278, 8.585, 23.866], [10.029, 5.045, 20.26], [2.427, 6.835, 23.443], [8.775, 3.399, 19.747], [6.213, 3.333, 22.046], [10.012, 10.243, 18.258], [0.79, 9.161, 16.321], [3.379, 3.324, 19.725], [0.963, 3.332, 22.046], [6.535, 5.081, 23.866], [0.825, 1.637, 18.463], [5.218, 8.239, 16.499], [4.802, 4.911, 20.135], [2.429, 3.333, 23.44], [6.219, 10.312, 14.678], [2.292, 8.561, 19.9], [0.956, 6.835, 22.053], [2.556, 7.157, 17.779], [0.954, 10.336, 22.052], [8.88, 6.709, 19.711], [2.425, 10.336, 23.443], [8.97, 8.585, 23.809], [5.076, 6.837, 18.54], [5.941, 8.816, 18.365], [3.72, 1.585, 23.815], [3.685, 3.331, 21.857], [6.141, 4.985, 18.504], [6.205, 6.836, 22.055], [1.283, 5.082, 23.866], [10.341, 8.586, 22.339], [5.096, 5.082, 22.342], [7.714, 1.856, 15.23], [2.089, 10.434, 18.112], [1.308, 0.15, 13.843], [8.926, 10.336, 21.852], [4.718, 3.156, 17.993], [4.814, 1.686, 20.194], [6.53, 8.584, 23.869], [2.262, 1.622, 20.023], [4.817, 8.72, 20.155], [1.277, 1.588, 23.867], [7.577, 1.562, 20.094], [0.888, 8.609, 18.411], [10.184, 3.519, 18.161], [3.724, 5.084, 23.811], [8.97, 1.58, 23.812], [8.654, 5.969, 16.077], [4.678, 9.864, 13.668], [2.84, 6.989, 15.034], [7.248, 10.428, 18.2], [3.976, 6.875, 16.481], [4.776, 10.5, 18.268], [1.784, 3.369, 13.032], [3.569, 0.487, 12.681], [4.991, 5.265, 16.57], [1.834, 0.117, 15.618], [9.949, 10.334, 16.629], [3.021, 1.808, 15.781], [3.857, 3.398, 16.177], [0.109, 5.766, 15.928], [10.414, 6.771, 18.286], [10.299, 6.917, 13.428], [2.471, 4.729, 16.131], [7.772, 6.18, 17.789], [7.58, 8.381, 19.579], [8.126, 7.369, 15.244], [2.283, 6.572, 12.564], [8.39, 10.466, 13.323], [0.429, 1.206, 16.435], [1.284, 6.012, 14.138], [3.215, 3.857, 13.338]]}, "structure_after_r2SCAN": {"cell_angstrom": [10.5, 10.5, 29.0], "elements": "Si O O Si Si Si Si O O Si Si O Si O O O O O O Si O O Si O O O O Si O Si O Si O O O O O O Si O O O Si O Si O Si Si O Si O Si Si O O Si O O O O O O O Si O Si O O O O O O O O O Hf Hf Hf O O O Hf O Hf O Hf O Hf Hf Hf O O O Hf O O Hf Hf O O Hf Hf O O O Hf O O Hf O O Hf O O O O O Hf Hf O O Hf O O Hf O O Hf Hf O O O O O O O O O O O Hf O O O Ta Ta O O Ta O Be O O Ta Be O Ta O O O O O O O O O O Ta O", "tags": "0001100000110101011101100110010111110111010011111000110111100100101010101212122222122221221121121121212111221112112121221122122221112112112111221111111111111111111111111", "positions_angstrom": [[0.76, 0.581, 5.824], [4.452, 4.374, 7.99], [8.65, 3.185, 6.713], [7.368, 3.027, 14.442], [8.488, 5.257, 9.849], [4.683, 7.5, 6.524], [5.706, 1.906, 5.917], [0.191, 9.733, 6.531], [2.17, 0.05, 5.172], [8.631, 1.666, 6.124], [3.857, 6.948, 11.977], [3.95, 7.574, 10.502], [9.533, 9.768, 7.674], [7.958, 7.939, 12.175], [4.379, 6.017, 5.911], [3.565, 9.726, 15.014], [1.183, 1.844, 6.75], [1.636, 10.228, 10.992], [7.783, 3.068, 12.881], [7.676, 9.502, 11.857], [5.341, 3.475, 5.652], [5.869, 10.005, 8.84], [4.294, 4.095, 12.01], [3.704, 10.429, 7.427], [3.813, 7.754, 7.88], [1.668, 2.136, 12.101], [9.365, 5.939, 11.031], [9.352, 4.511, 7.317], [2.787, 3.875, 6.014], [7.89, 0.131, 14.536], [4.206, 8.718, 5.533], [7.016, 2.996, 11.441], [10.313, 10.035, 9.06], [4.772, 5.628, 12.19], [7.102, 1.664, 10.589], [6.025, 9.965, 11.852], [7.197, 1.58, 5.374], [4.5, 8.013, 13.024], [3.193, 4.366, 9.077], [7.44, 4.245, 10.531], [8.646, 0.603, 7.367], [3.476, 3.983, 10.628], [1.56, 3.396, 6.961], [2.054, 3.38, 8.506], [3.004, 7.371, 9.188], [7.986, 4.322, 15.195], [9.418, 7.315, 11.847], [2.042, 0.624, 12.242], [1.686, 8.263, 9.287], [7.62, 7.162, 7.672], [9.89, 1.242, 5.131], [4.726, 0.668, 8.457], [6.305, 0.252, 10.24], [5.749, 2.901, 14.802], [8.622, 8.436, 7.669], [0.725, 9.252, 10.101], [7.564, 6.488, 9.197], [4.654, 1.124, 10.0], [0.942, 4.378, 13.319], [9.582, 4.357, 8.913], [0.354, 4.46, 6.682], [10.276, 8.431, 11.101], [4.675, 0.869, 5.197], [4.265, 4.461, 6.366], [7.816, 9.88, 10.332], [3.661, 10.243, 5.802], [2.539, 5.838, 9.108], [8.454, 5.859, 7.088], [8.711, 9.75, 15.531], [5.608, 1.663, 7.534], [5.499, 3.099, 11.968], [6.298, 7.531, 6.785], [1.95, 2.96, 17.736], [6.365, 1.388, 23.442], [9.928, 8.336, 19.74], [4.926, 1.387, 21.916], [6.036, 1.382, 18.198], [10.182, 4.882, 21.912], [6.039, 10.136, 21.629], [8.809, 4.881, 23.38], [3.513, 6.642, 21.437], [10.177, 1.387, 21.913], [7.351, 4.892, 19.607], [4.924, 8.388, 21.922], [3.511, 10.14, 21.434], [7.512, 10.136, 23.014], [8.771, 3.127, 21.429], [3.29, 6.688, 19.387], [7.515, 6.635, 23.014], [7.515, 3.132, 23.012], [9.898, 1.431, 19.711], [2.17, 4.994, 19.167], [3.553, 8.392, 23.394], [1.034, 4.764, 17.431], [7.141, 3.087, 17.812], [8.765, 6.637, 21.43], [3.271, 10.191, 19.32], [8.481, 10.047, 19.312], [1.113, 8.387, 23.441], [9.882, 4.898, 19.825], [2.262, 6.637, 23.019], [8.616, 3.214, 19.31], [6.048, 3.135, 21.621], [9.908, 10.048, 17.88], [0.74, 8.975, 15.956], [3.268, 3.115, 19.284], [0.798, 3.135, 21.621], [6.37, 4.883, 23.442], [0.667, 1.465, 18.105], [5.124, 7.972, 16.101], [4.668, 4.71, 19.732], [2.264, 3.135, 23.015], [6.278, 10.275, 14.528], [2.124, 8.403, 19.508], [0.791, 6.637, 21.628], [2.347, 6.938, 17.443], [0.789, 10.138, 21.628], [8.656, 6.521, 19.31], [2.26, 10.138, 23.018], [8.805, 8.387, 23.385], [4.831, 6.587, 18.099], [5.828, 8.592, 17.937], [3.555, 1.387, 23.39], [3.52, 3.133, 21.433], [5.982, 4.763, 18.072], [6.04, 6.638, 21.631], [1.118, 4.884, 23.441], [10.176, 8.388, 21.914], [4.931, 4.884, 21.918], [8.0, 1.675, 15.046], [1.998, 10.256, 17.687], [1.344, 0.035, 13.632], [8.761, 10.138, 21.427], [4.588, 3.028, 17.544], [4.686, 1.48, 19.748], [6.365, 8.386, 23.444], [2.136, 1.386, 19.636], [4.67, 8.483, 19.729], [1.112, 1.39, 23.443], [7.415, 1.354, 19.632], [0.742, 8.397, 18.0], [10.001, 3.355, 17.767], [3.558, 4.886, 23.386], [8.805, 1.382, 23.387], [8.751, 5.885, 15.95], [4.76, 9.776, 13.529], [2.7, 6.921, 14.773], [7.12, 10.212, 17.752], [3.879, 6.591, 16.162], [4.66, 10.256, 17.849], [1.914, 3.32, 12.916], [3.644, 0.413, 12.577], [5.101, 5.107, 16.019], [1.86, -0.035, 15.419], [9.948, 10.126, 16.238], [3.008, 1.77, 15.465], [3.987, 3.32, 15.457], [0.208, 5.58, 15.602], [10.065, 6.619, 17.739], [10.221, 7.036, 13.237], [2.672, 4.654, 16.055], [7.51, 6.114, 17.472], [7.409, 8.225, 19.24], [8.195, 7.163, 14.974], [2.317, 6.569, 12.31], [8.36, 10.434, 12.989], [0.353, 1.034, 16.092], [1.188, 6.093, 13.828], [3.439, 3.702, 13.411]]}, "run_times": ["melt and quench of 2 cells with the learned potential PET-MAD, 64 runs (169 atoms): 2,091 to 5,476 s each on 4 vCPUs (AMD EPYC, Intel Xeon).", "r²SCAN relaxation, 128 runs (169 atoms): 141 to 1,250 s each on 16 vCPUs (AMD EPYC, Intel Xeon).", "HSE06 single point, 4 runs (169 atoms): 439 to 1,078 s each on 16 vCPUs (AMD EPYC, Intel Xeon)."]}